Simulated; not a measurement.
{"formula": "Sc8PdGa2", "space_group": "C2/m", "property": "electric field gradients and quadrupole couplings", "method": {"name": "r²SCAN", "program": "our DFT code", "known_error": "In our tests on 74 crystals, 83 quadrupole couplings of various elements lay typically 10% from the measured ones, and within 25% four times in five, though small ones can be far off."}, "notes": ["The gradients are for atoms at rest. Vzz is the tensor's principal value of largest size. A coupling is the size of eQVzz/h, for the isotope's tabulated quadrupole moment Q (Stone, IAEA, INDC(NDS)-0833, 2021). A site's number counts its element's sites in the structure's order.", "The gradient at Pd is what is left of large parts that cancel. In our repeats of gradients over 0.3 × 10²¹ V/m² that passed our other checks, our DFT code's and VASP's sizes differed by over a quarter at 3 of 36 sites of Pd and 12 of 55 of Pt."], "caution": "Some of these results are doubtful; see the notes after them.", "values": {"sites": {"Sc1": {"Vzz_1e21_V_per_m2": -1.61, "asymmetry": 0.84, "isotope": "45Sc", "quadrupole_coupling_size_MHz": 8.58, "highest_NQR_line_MHz": 1.7}, "Sc2": {"Vzz_1e21_V_per_m2": -2.75, "asymmetry": 0.09, "isotope": "45Sc", "quadrupole_coupling_size_MHz": 14.6, "highest_NQR_line_MHz": 3.14}, "Sc3": {"Vzz_1e21_V_per_m2": -1.68, "asymmetry": 0.84, "isotope": "45Sc", "quadrupole_coupling_size_MHz": 8.95, "highest_NQR_line_MHz": 1.77}, "Sc4": {"Vzz_1e21_V_per_m2": 1.09, "asymmetry": 0.66, "isotope": "45Sc", "quadrupole_coupling_size_MHz": 5.78, "highest_NQR_line_MHz": 1.18}, "Pd": {"Vzz_1e21_V_per_m2": -4.85, "asymmetry": 0.03, "isotope": "105Pd", "quadrupole_coupling_size_MHz": 77.3, "highest_NQR_line_MHz": 23.2}, "Ga": {"Vzz_1e21_V_per_m2": 3.81, "asymmetry": 0.23, "Vzz_axis": "at 42° to its shortest bond (to Sc)", "isotope": "69Ga", "quadrupole_coupling_size_MHz": 15.7, "highest_NQR_line_MHz": 7.94}}}, "structure": {"cell": {"a": 17.237, "b": 4.586, "c": 6.158, "beta": 102.88}, "sites": [["Sc", "4i", 0.0914, 0, 0.4722], ["Sc", "4i", 0.1558, 0, 0.9913], ["Sc", "4i", 0.2879, 0, 0.6763], ["Sc", "4i", 0.4778, 0, 0.2263], ["Pd", "2a", 0, 0, 0], ["Ga", "4i", 0.3161, 0, 0.2459]], "relaxed_in": "r²SCAN", "starting_structure": "a calculated one from the Alexandria database"}, "ground_state": {"method": "r²SCAN", "program": "our DFT code", "energy_above_hull_meV_per_atom": 79, "magnetic_order": "none"}, "notes_on_the_results": {"notes": ["By Löwdin's projections, Ga's p orbital along the axis of Vzz holds 0.99 electrons, and the two across it 1.04 each on average. These counts move charge from anions to cations, so they compare only between sites with like neighbours, and to about 0.03 electron. In our tests an imbalance of under 0.2 electron followed the gradient poorly.", "At Sc1, Sc2, Sc3, Sc4 and Pd, a coarser mesh of k-points may change the gradient by up to a quarter, or by 0.04 × 10²¹ V/m² where it is small.", "Where the asymmetry is near 1, Vzz's sign and axis say little.", "The remaining notes are on the crystal's structure and ground state.", "No moments are counted, by the atomic spheres and the net moment, but the run that gives the ground state's energy is spin-polarised, which the real crystal may not be. Its spin density's absolute value adds up to 0.06 μB per atom. Other results here may be for a state without spin."]}, "run_times": {"this_property": ["Our DFT code, r²SCAN single point with electric field gradients, 2 runs (11 atoms): 20 s (864 k-points) and 23 s (405 k-points) on 16 vCPUs.", "Our DFT code, r²SCAN single point (11 atoms, 405 k-points, spin-polarised): 67 s on 16 vCPUs (AMD EPYC).", "Together these used 29 vCPU-minutes."]}}